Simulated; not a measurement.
{"formula": "V4O7F5", "space_group": "P1", "property": "relaxed structure and formation energy", "method": {"name": "r²SCAN+U (U = 1 eV on V)", "program": "dft", "known_error": "On oxides and halides with a U in our tests, it missed measured formation enthalpies by 0.03 eV per atom and volumes by 1% on average. Its competing phases and elements may have used any of our builds. Put on one zero, their energies agreed within 0.13 meV per atom in nine of ten, but about one magnetic run in fifty ended in another state."}, "notes": ["The hull is built from a list of measured and predicted phases of these elements, in the same method. Most of those were relaxed by a learned potential and then loosely by DFT, which in a few left the potential's cell as it was.", "The energies of the metals with a U, and of O₂, F₂ and Cl₂, each have a shift that is fitted to measured formation enthalpies.", "In our tests on fluorides of Cr and Co, the method favoured the metal's higher valence by about 0.2 eV per metal atom, which bears on the energy above the hull.", "A label such as V1 counts that element's sites, in the structure's order.", "The formation energy is relative to V's fitted energy, O₂'s fitted energy and F₂'s fitted energy.", "The relaxed crystal is itself among the listed phases, one from the Materials Project.", "Its gap is called direct or indirect in the zone of the magnetic cell, which is twice as large as the crystal's primitive cell and folds its bands.", "In our tests on six oxides and oxyhalides of Ti or V with one d electron, the gap in r²SCAN with a U was 0.1 to 0.7 eV too narrow in three, but about 0.8 too wide in the three whose measured gaps are only 0.1 to 0.2 eV.", "r²SCAN+U can choose the wrong magnetic order, or give one to a crystal that really has none.", "A U can give moments to a compound with one d electron that really has none, as it does the metal SrVO₃, and VO₂, whose ions really pair."], "caution": "Some of these results are doubtful; see the notes after them.", "values": {"formation_energy_eV_per_atom": -2.56, "energy_above_hull_meV_per_atom": 15, "band_gap_eV": 1.46, "gap_is_direct": true, "least_direct_gap_eV": 1.46, "density_g_per_cm3": 3.41, "volume_Å3_per_atom": 12.49, "magnetic_order": "antiferromagnetic", "kind_of_order_is_decided_in_this_method": true, "net_moment_μB_per_formula_unit": 0.0, "dimensions_of_bonding": 3, "is_polar": true, "nearest_neighbours_Å": {"V–O": 1.6, "V–F": 1.85}, "neighbours": {"V1": "3 O (1 at 1.61, 1 at 1.66 and 1 at 2.20 Å) and 3 F (1 at 1.85, 1 at 1.91 and 1 at 2.13 Å) [VO₃F₃ octahedron, uneven bonds, angles 77 to 104°]", "V2": "4 O (1 at 1.60, 2 at 1.91 to 1.94 and 1 at 2.22 Å) and 2 F at 1.94 Å [VO₄F₂ octahedron, uneven bonds, angles 80 to 100°]", "V3": "4 O (2 at 1.62 to 1.66, 1 at 1.88 and 1 at 2.18 Å, the nearest two 104° apart) and 2 F at 1.94 and 2.10 Å [VO₄F₂ octahedron, uneven bonds, angles 76 to 104°]", "V4": "3 O (1 at 1.61, 1 at 1.67 and 1 at 2.16 Å) and 3 F (1 at 1.86, 1 at 1.87 and 1 at 2.13 Å) [VO₃F₃ octahedron, uneven bonds, angles 77 to 104°]", "O1, O2 and O5": "2 V (1 at 1.66 to 1.67 and 1 at 1.88 to 1.94 Å) (145 to 169° apart)", "O3, O4, O6 and O7": "2 V (1 at 1.60 to 1.62 and 1 at 2.16 to 2.22 Å) (146 to 163° apart)", "F1 and F4": "2 V (1 at 1.85 to 1.86 and 1 at 2.13 Å) (140 to 152° apart)", "F2 and F5": "2 V at 1.87 to 2.10 Å (143 to 144° apart)", "F3": "2 V at 1.91 and 1.94 Å (172° apart)"}, "shortest_distances_of_other_pairs_Å": {"V–V": 3.43}, "lowest_mixture_of_other_formulas": [{"formula": "V2O3F4", "space_group": "C2/c", "share_of_atoms": 0.422, "formation_energy_eV_per_atom": -2.61, "structure_is_from": "our own calculations"}, {"formula": "V2O5", "space_group": "P4/n", "share_of_atoms": 0.328, "formation_energy_eV_per_atom": -2.296, "structure_is_from": "our own calculations"}, {"formula": "VOF2", "space_group": "Cc", "share_of_atoms": 0.25, "formation_energy_eV_per_atom": -2.88, "structure_is_from": "our own calculations"}], "energy_above_that_mixture_meV_per_atom": 15}, "structure": {"cell": {"a": 5.148, "b": 5.251, "c": 8.936, "alpha": 72.91, "beta": 90.06, "gamma": 61.37}, "sites": [["V", "1a", 0, 0, 0], ["V", "1a", 0.2091, 0.4792, 0.7506], ["V", "1a", 0.4517, 0.9634, 0.5052], ["V", "1a", 0.7478, 0.4568, 0.2634], ["O", "1a", 0.1032, 0.2657, 0.3568], ["O", "1a", 0.1027, 0.2623, 0.9322], ["O", "1a", 0.1437, 0.774, 0.8975], ["O", "1a", 0.2545, 0.2643, 0.646], ["O", "1a", 0.3068, 0.7564, 0.6053], ["O", "1a", 0.6392, 0.7778, 0.3905], ["O", "1a", 0.7495, 0.2635, 0.1524], ["F", "1a", 0.277, 0.7589, 0.1864], ["F", "1a", 0.602, 0.2807, 0.4309], ["F", "1a", 0.6152, 0.2565, 0.8666], ["F", "1a", 0.7683, 0.7691, 0.1082], ["F", "1a", 0.7858, 0.7835, 0.6757]], "relaxed_in": "r²SCAN+U (U = 1 eV on V)", "before_relaxation": {"source": "a calculated one from the Materials Project", "space_group": "P1", "cell": {"a": 5.128, "b": 5.225, "c": 8.872, "alpha": 73.12, "beta": 89.89, "gamma": 61.42}, "sites": [["V", "1a", 0, 0, 0], ["V", "1a", 0.2096, 0.4802, 0.7495], ["V", "1a", 0.4519, 0.963, 0.5034], ["V", "1a", 0.7456, 0.4562, 0.2615], ["O", "1a", 0.1055, 0.2581, 0.354], ["O", "1a", 0.1066, 0.2649, 0.9335], ["O", "1a", 0.1518, 0.7709, 0.895], ["O", "1a", 0.2531, 0.2563, 0.6459], ["O", "1a", 0.303, 0.7493, 0.6034], ["O", "1a", 0.6462, 0.7716, 0.3876], ["O", "1a", 0.7434, 0.2584, 0.149], ["F", "1a", 0.2771, 0.7561, 0.1881], ["F", "1a", 0.6037, 0.2749, 0.4333], ["F", "1a", 0.6195, 0.2552, 0.8603], ["F", "1a", 0.7702, 0.7645, 0.1023], ["F", "1a", 0.7849, 0.7746, 0.6792]]}}, "notes_on_the_results": {"notes": ["DFT reaches this structure both by itself and after a learned potential has taken the relaxation's first steps. No distortion of lower symmetry was looked for, except any that an order of spins or orbitals brings, so the crystal may be unstable against one.", "Through their 3 O and 3 F, V1 and V4 each share corners with 6 V (V–O/F–V 140 to 172°). Through their 4 O and 2 F, V2 and V3 each share corners with 6 V (V–O/F–V 143 to 172°).", "The strongest bonds, judged by their lengths, form a three-dimensional network, which would be layers without the V–O bonds of 2.16 Å or more.", "The V₂O₅ in the mixture lies 11 meV per atom below a measured form, which is in space group Pmmn (COD 2020756).", "Another structure of this formula, one from the Materials Project in space group P1 too, lies 4 meV per atom below the crystal, which counts as a tie, and its volume is about 2% smaller.", "Occupations of the d shells' natural orbitals, out of 1 for each spin, with U = 1 eV on V: V1, majority 0.38, 0.36, 0.32, 0.28 × 2 and minority 0.37, 0.33, 0.29, 0.28, 0.23; V2, majority 0.89, 0.37, 0.30, 0.29, 0.22 and minority 0.32, 0.24, 0.22, 0.21, 0.09; V3, majority 0.38, 0.37, 0.34, 0.29, 0.28 and minority 0.37, 0.33, 0.29, 0.28, 0.23; V4, majority 0.38, 0.34, 0.31, 0.29, 0.26 and minority 0.38, 0.33, 0.30, 0.28, 0.24.", "The electrons with a U may settle in several states, and this is the lowest that a search found in this cell."]}, "run_times": {"relaxation_and_ground_state": ["The learned potential PET-OMat, first guess at the structure, which DFT may not use (16 atoms): 14 s on 4 vCPUs (AMD EPYC).", "r²SCAN+U single point, 18 runs: from 13 s (32 atoms, 16 k-points, spin-polarised, light settings) to 2.5 min (32 atoms, 112 k-points, spin-polarised) on 16 vCPUs (Intel Xeon), summing to 11 min.", "r²SCAN+U single point, 2 runs (16 atoms, 32 k-points, light settings): 14 s and 29 s (spin-polarised) on 4 vCPUs (Intel Xeon).", "r²SCAN+U search for the lowest filling of the orbitals, 2 runs (16 atoms, 18 k-points, spin-polarised, light settings): 32 to 39 s each on 4 vCPUs (Intel Xeon).", "r²SCAN+U search for the lowest filling of the orbitals (32 atoms, 12 k-points, spin-polarised, light settings): 20 s on 16 vCPUs (Intel Xeon).", "r²SCAN+U relaxation, 4 runs (16 atoms): from 25 s (60 k-points, 8 steps) to 45 s (60 k-points, spin-polarised, 9 steps) on 16 vCPUs (Intel Xeon), summing to 2.4 min.", "r²SCAN+U single point with band energies, 2 runs (32 atoms, 112 k-points, spin-polarised): 81 s (bands at 21 k-points) and 1.8 min (bands at 68 k-points) on 16 vCPUs (Intel Xeon).", "Together these used 4.7 vCPU-hours."]}}